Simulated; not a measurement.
{"material": "amorphous SiO₂/largely crystalline HfO₂ with an oxide layer of 50% Be and 50% P, at 3.6×10¹⁴ cations/cm²", "family": "thinner and thicker dipole layers between amorphous silica and largely crystalline hafnia", "design": {"dopant": "P", "codopant": "Be", "share": 50, "cations": 4}, "added_cations_1e14_per_cm2": {"Be": 1.81, "P": 1.81}, "method": "Learned potentials made this structure. NEP89 quenched the two films, and PET-MAD relaxed them, and then, with every mass set to 25 u, melted the middle of the stack at 5000 K, held it at 3200 K for 4.5 ps, cooled it to 1400 K in 9 ps and then to 100 K, and relaxed it. r²SCAN at 500 eV (PAW, Γ point, dipole correction) then relaxed it for up to 12 steps, towards 0.12 eV/Å. Atoms tagged 0 stayed where the potentials put them, and those tagged 2 moved as one body. The undoped stacks' and crystalline oxides' values were calculated beforehand in the DFT code, with the same PAW files. A threshold shift is the vacuum step of a blank, which is the same stack with a layer of HfO₂, less this stack's. In trials with P alone, at eight cations a cell, no chain of bonds joined the silica to the hafnia in 3 of 16 cells. The shift of such a cell is that of two separate faces with the oxide between them, and not of a bonded gate stack. The blank's layer has as many cations as this one. What HSE06 adds to the blank is taken from a blank with eight. No cell was tested for whether bonds still join the silica to the hafnia.", "check_against_measurements": "At this dose the method failed its check. With La, Al and Y, mean shifts from the blank were 0.165 V off, where predicting no shift gives 0.166, though the three came out in the measured order. From the stack with no layer, which wasn't the check's zero, they were 0.05 V off. The measured values were interpolated or scaled from other doses, and the other elements and quantities are unchecked at this one. No measured shift was compared for Be. No measured shift was compared for P.", "limits": "There is no silicon channel, gate metal or fixed charge, and the layer was put at the interface by hand. The potentials have no explicit long-range electrostatics. PET-MAD's energies favour large dipoles more than r²SCAN's do, so it probably exaggerates differences between layers. The slab's free faces can set its gap. The melt's height is fixed by an assumed volume for each oxide, which the added thickness mostly repeats.", "note": "This is one small glass. Its step scatters from glass to glass by 0.6 to 1.2 V, depending on the layer, so only the mean of many is a prediction. A state's shares are as the DFT code divides it among the atoms, and another division would give other shares.", "zero_of_the_shifts": "The blank only adds HfO₂ to HfO₂, which should shift nothing, yet its vacuum step lies 0.21 ± 0.05 V from that of the stack with no layer, for an unknown cause. So the zero of these shifts is unsure by about that much, and those from the blank were mostly more negative than the measured ones. This layer's mean shift is negative from the blank and positive from the stack with no layer, so the calculation doesn't show which way it moves a threshold.", "threshold_shift_of_all_cells_V": {"mean": -0.17, "standard_error": 0.089, "cells": 127, "mean_from_the_stack_with_no_layer": 0.041}, "r2SCAN": {"vacuum_step_hafnia_less_silica_eV": -0.856, "slab_gap_eV": 4.248, "highest_filled_state_shares": {"O": 0.96, "Si": 0.0, "Hf": 0.04, "Be": 0.0, "P": 0.0}, "lowest_empty_state_shares": {"O": 0.38, "Si": 0.01, "Hf": 0.61, "Be": 0.0, "P": 0.0}, "threshold_shift_V": -1.03, "largest_force_left_eV_per_angstrom": 0.106, "dopants": {"Be": {"effective_coordination_number": 3.33, "oxygen_bond_angstrom": 1.59, "share_of_its_oxygens_on_Si": 0.43, "share_of_its_oxygens_on_Hf": 0.57}, "P": {"effective_coordination_number": 3.92, "oxygen_bond_angstrom": 1.542, "share_of_its_oxygens_on_Si": 0.12, "share_of_its_oxygens_on_Hf": 0.75}}, "Si_O_Si_bridges": 44, "oxygens_on_one_Si": 8, "O_O_bonds": 0}, "structure_from_the_learned_potentials": {"cell_angstrom": [10.5, 10.5, 29.0], "elements": "O O Si O Si Si Si O O O O Si O O O O O O O Si O Si O Si O Si Si O O Si O Si O O O O O Si O O Si O Si Si O O Si O O O O Si Si O O O Si O Si O O O O O O O O Si O Si Si O Hf O O Hf O Hf O O Hf O Hf O O O O O Hf Hf O O Hf O O O O Hf O O Hf O O O O O O O Hf Hf O O O O Hf O Hf O Hf Hf O O Hf Hf Hf O O Hf O O Hf O Hf O O O O Hf O Hf O O O O Be O O O P O P O O O Be", "tags": "01110001101101101001010101101101101111000100010111111011000110001001110122111111122221211221121121211211112212212122222112221121222221112211212111111111111", "positions_angstrom": [[1.367, 3.552, 9.453], [1.295, 5.299, 11.424], [6.809, 4.942, 9.937], [5.253, 2.799, 13.06], [2.68, 0.043, 7.658], [1.785, 3.06, 7.957], [7.221, 2.867, 6.342], [4.147, 10.081, 13.454], [7.313, 7.85, 11.571], [1.906, 1.447, 7.89], [5.199, 7.302, 13.042], [3.953, 6.608, 13.848], [5.672, 4.278, 9.045], [0.536, 9.017, 14.87], [4.29, 6.68, 15.414], [3.459, 10.0, 9.004], [2.972, 2.208, 13.531], [0.466, 3.497, 7.032], [2.461, 7.602, 8.983], [1.324, 2.399, 13.548], [6.526, 1.433, 5.94], [1.128, 8.065, 13.684], [8.234, 2.994, 7.694], [7.434, 9.387, 11.017], [9.153, 5.465, 6.964], [6.37, 6.662, 12.155], [7.848, 1.63, 14.47], [6.089, 9.77, 7.174], [6.216, 10.159, 11.733], [4.589, 10.08, 11.911], [8.081, 5.749, 9.282], [10.311, 8.809, 11.144], [0.98, 2.74, 11.993], [5.876, 3.805, 6.554], [0.718, 3.502, 14.538], [0.874, 8.951, 12.348], [5.875, 5.943, 10.804], [1.734, 3.792, 10.994], [10.291, 7.312, 8.277], [7.688, 7.738, 7.752], [4.943, 3.433, 7.865], [9.045, 0.574, 14.813], [8.811, 6.591, 8.085], [9.366, 3.856, 6.812], [3.839, 0.305, 6.51], [3.941, 8.789, 11.122], [5.399, 0.698, 6.907], [3.324, 3.524, 11.182], [9.981, 7.193, 11.13], [7.046, 5.387, 13.002], [3.908, 5.069, 13.449], [10.472, 5.969, 12.074], [7.964, 4.125, 12.44], [5.242, 8.067, 8.964], [7.456, 3.823, 10.937], [9.447, 4.778, 12.38], [3.756, 8.474, 9.536], [8.5, 3.417, 5.422], [6.584, 8.789, 8.342], [4.071, 1.038, 11.355], [0.264, 6.639, 13.567], [1.533, 9.385, 7.361], [3.312, 3.668, 7.655], [7.314, 9.8, 9.391], [6.567, 0.657, 14.51], [0.505, 9.265, 9.754], [5.182, 1.82, 8.097], [0.082, 0.074, 15.054], [8.084, 2.722, 13.281], [3.963, 2.424, 12.175], [1.046, 8.33, 8.54], [8.986, 9.719, 11.403], [8.51, 9.77, 22.044], [5.012, 0.705, 23.571], [2.814, 0.973, 16.028], [2.063, 0.589, 17.839], [4.864, 9.544, 19.758], [4.383, 0.907, 14.882], [7.231, 10.366, 17.165], [6.472, 1.402, 19.223], [10.26, 3.37, 19.328], [10.257, 5.638, 21.762], [1.505, 4.519, 22.048], [3.26, 0.382, 21.759], [3.258, 5.629, 21.753], [0.229, 0.395, 16.688], [10.26, 0.387, 21.751], [5.384, 2.037, 16.495], [4.506, 7.897, 16.828], [6.759, 7.105, 23.144], [1.507, 0.704, 23.572], [9.554, 8.538, 17.232], [10.461, 5.005, 15.624], [1.505, 3.146, 23.522], [3.047, 4.285, 17.754], [7.39, 8.508, 15.279], [5.004, 3.147, 23.526], [7.912, 7.284, 16.635], [3.257, 3.103, 21.566], [5.006, 4.068, 19.902], [6.806, 3.284, 19.472], [8.506, 5.958, 23.578], [1.301, 6.269, 16.196], [1.512, 4.542, 19.885], [3.33, 9.459, 17.7], [3.352, 6.985, 18.343], [10.258, 8.361, 21.565], [6.758, 8.359, 21.561], [5.351, 0.248, 18.159], [10.259, 7.108, 23.15], [5.008, 5.956, 23.567], [0.685, 7.501, 18.953], [10.26, 3.111, 21.564], [1.356, 2.127, 18.943], [3.259, 7.102, 23.14], [3.258, 8.355, 21.557], [10.26, 1.854, 23.146], [6.76, 0.386, 21.754], [6.759, 1.852, 23.149], [1.76, 5.717, 18.036], [9.066, 1.909, 18.694], [8.51, 0.704, 23.572], [1.508, 9.769, 22.043], [3.259, 1.852, 23.15], [3.078, 8.588, 19.535], [8.674, 5.738, 15.686], [8.508, 8.399, 23.517], [3.183, 3.228, 19.369], [5.008, 8.397, 23.515], [8.51, 3.146, 23.519], [5.008, 4.514, 22.047], [6.759, 5.634, 21.756], [8.509, 4.521, 22.049], [0.866, 0.917, 13.955], [7.731, 2.625, 15.803], [8.514, 4.248, 19.935], [1.511, 8.398, 23.516], [5.01, 9.768, 22.043], [6.17, 7.4, 17.581], [8.997, 0.15, 17.872], [1.511, 5.957, 23.573], [3.784, 1.464, 18.608], [6.754, 3.107, 21.568], [0.062, 4.425, 17.584], [6.708, 9.843, 15.586], [5.772, 4.15, 15.228], [2.645, 7.571, 13.694], [6.658, 3.963, 17.553], [6.344, 3.233, 16.268], [8.714, 6.886, 18.759], [9.739, 7.985, 18.73], [1.695, 9.952, 19.694], [5.116, 9.798, 16.086], [9.286, 9.343, 19.436], [5.042, 4.137, 13.853]]}, "structure_after_r2SCAN": {"cell_angstrom": [10.5, 10.5, 29.0], "elements": "O O Si O Si Si Si O O O O Si O O O O O O O Si O Si O Si O Si Si O O Si O Si O O O O O Si O O Si O Si Si O O Si O O O O Si Si O O O Si O Si O O O O O O O O Si O Si Si O Hf O O Hf O Hf O O Hf O Hf O O O O O Hf Hf O O Hf O O O O Hf O O Hf O O O O O O O Hf Hf O O O O Hf O Hf O Hf Hf O O Hf Hf Hf O O Hf O O Hf O Hf O O O O Hf O Hf O O O O Be O O O P O P O O O Be", "tags": "01110001101101101001010101101101101111000100010111111011000110001001110122111111122221211221121121211211112212212122222112221121222221112211212111111111111", "positions_angstrom": [[1.367, 3.552, 9.453], [1.374, 5.404, 11.377], [6.813, 4.946, 9.946], [5.368, 2.993, 13.035], [2.68, 0.043, 7.658], [1.785, 3.06, 7.957], [7.221, 2.867, 6.342], [4.261, 10.252, 13.483], [7.363, 7.88, 11.475], [1.906, 1.447, 7.89], [5.314, 7.424, 13.018], [4.071, 6.811, 13.894], [5.672, 4.278, 9.045], [0.714, 9.196, 14.895], [4.427, 7.046, 15.438], [3.459, 10.0, 9.004], [3.105, 2.392, 13.531], [0.466, 3.497, 7.032], [2.461, 7.602, 8.983], [1.466, 2.584, 13.587], [6.526, 1.433, 5.94], [1.237, 8.218, 13.69], [8.234, 2.994, 7.694], [7.466, 9.436, 11.007], [9.153, 5.465, 6.964], [6.434, 6.722, 12.122], [8.064, 1.832, 14.544], [6.089, 9.77, 7.174], [6.266, 10.204, 11.743], [4.638, 10.18, 11.918], [8.081, 5.749, 9.282], [10.335, 8.889, 11.171], [1.07, 2.875, 12.032], [5.876, 3.805, 6.554], [0.876, 3.691, 14.585], [0.904, 9.087, 12.359], [5.883, 5.947, 10.82], [1.796, 3.881, 10.974], [10.291, 7.312, 8.277], [7.688, 7.738, 7.752], [4.943, 3.433, 7.865], [9.259, 0.802, 14.997], [8.811, 6.591, 8.085], [9.366, 3.856, 6.812], [3.839, 0.305, 6.51], [3.972, 8.89, 11.116], [5.399, 0.698, 6.907], [3.396, 3.641, 11.157], [10.027, 7.277, 11.169], [7.152, 5.488, 12.976], [4.007, 5.252, 13.572], [10.579, 6.072, 12.093], [8.072, 4.224, 12.429], [5.242, 8.067, 8.964], [7.516, 3.867, 10.953], [9.545, 4.888, 12.364], [3.756, 8.474, 9.536], [8.5, 3.417, 5.422], [6.584, 8.789, 8.342], [4.17, 1.164, 11.366], [0.403, 6.762, 13.576], [1.533, 9.385, 7.361], [3.312, 3.668, 7.655], [7.314, 9.8, 9.391], [6.786, 0.87, 14.551], [0.505, 9.265, 9.754], [5.182, 1.82, 8.097], [0.308, 0.259, 15.136], [8.261, 2.85, 13.294], [4.074, 2.57, 12.167], [1.046, 8.33, 8.54], [9.007, 9.796, 11.404], [8.787, 10.24, 22.11], [5.289, 1.175, 23.638], [3.07, 1.257, 16.078], [2.344, 0.97, 17.928], [5.138, 9.985, 19.854], [4.592, 1.098, 14.897], [7.444, 10.691, 17.231], [6.723, 1.852, 19.243], [10.521, 3.714, 19.413], [10.534, 6.108, 21.829], [1.782, 4.988, 22.114], [3.537, 0.852, 21.826], [3.535, 6.099, 21.82], [0.534, 0.633, 16.742], [10.537, 0.857, 21.818], [5.596, 2.302, 16.501], [4.73, 8.211, 16.888], [7.037, 7.575, 23.211], [1.785, 1.174, 23.639], [9.758, 8.869, 17.267], [10.68, 5.241, 15.689], [1.782, 3.616, 23.589], [3.293, 4.698, 17.814], [7.622, 8.774, 15.375], [5.282, 3.617, 23.593], [8.138, 7.55, 16.73], [3.534, 3.573, 21.632], [5.261, 4.529, 19.96], [7.036, 3.732, 19.526], [8.784, 6.427, 23.645], [1.49, 6.549, 16.209], [1.763, 4.961, 19.94], [3.649, 9.86, 17.804], [3.532, 7.385, 18.39], [10.535, 8.83, 21.632], [7.036, 8.828, 21.628], [5.603, 0.655, 18.22], [10.536, 7.578, 23.217], [5.286, 6.426, 23.634], [0.894, 7.879, 18.987], [10.537, 3.581, 21.631], [1.648, 2.525, 19.016], [3.537, 7.572, 23.207], [3.536, 8.825, 21.624], [10.537, 2.324, 23.212], [7.038, 0.856, 21.821], [7.037, 2.322, 23.216], [1.966, 6.096, 18.08], [9.392, 2.221, 18.727], [8.787, 1.174, 23.638], [1.786, 10.239, 22.11], [3.536, 2.322, 23.217], [3.369, 8.983, 19.613], [8.911, 6.002, 15.785], [8.785, 8.869, 23.584], [3.447, 3.653, 19.434], [5.285, 8.867, 23.582], [8.788, 3.616, 23.586], [5.285, 4.984, 22.114], [7.037, 6.103, 21.822], [8.786, 4.991, 22.116], [1.03, 1.095, 13.992], [7.941, 2.887, 15.828], [8.78, 4.625, 19.975], [1.788, 8.868, 23.583], [5.287, 10.238, 22.11], [6.367, 7.619, 17.623], [9.242, 0.501, 17.861], [1.788, 6.426, 23.64], [4.047, 1.89, 18.655], [7.031, 3.577, 21.635], [0.301, 4.737, 17.651], [6.934, 10.106, 15.683], [5.985, 4.383, 15.196], [2.759, 7.747, 13.644], [6.85, 4.265, 17.544], [6.545, 3.502, 16.275], [8.92, 7.281, 18.854], [9.956, 8.369, 18.775], [1.987, 10.346, 19.767], [5.346, 10.072, 16.121], [9.538, 9.743, 19.457], [5.168, 4.318, 13.872]]}, "run_times": ["melt and quench of 2 cells with the learned potential PET-MAD, 64 runs (155 atoms): 3,953 to 5,178 s each on 4 vCPUs (AMD EPYC).", "r²SCAN relaxation, 128 runs (155 atoms): 99 to 904 s each on 16 vCPUs (AMD EPYC, Intel Xeon).", "HSE06 single point, 3 runs (155 atoms): 358 to 512 s each on 16 vCPUs (AMD EPYC)."]}